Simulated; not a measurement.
{"formula": "C15H12Cl2N2O2", "space_group": "P-1", "property": "band gap", "method": {"name": "HSE06, without phonons or spin–orbit coupling, but for the values that name the coupling", "program": "dft", "known_error": ""}, "notes": ["HSE06's band edges were sought on its k-mesh, at points where the ground state's bands lie at or near their edges, and where its own levels pointed to a narrower gap. So a place that symmetry doesn't fix is usually taken from those bands, and is only rough.", "Coordinates of k are in the reciprocal axes of the conventional cell."], "structure": {"cell": {"a": 7.079, "b": 7.78, "c": 13.465, "alpha": 79.33, "beta": 78.22, "gamma": 70.57}, "sites": [["C", "2i", 0.1063, 0.0946, 0.1963], ["C", "2i", 0.1142, 1.0006, 0.117], ["C", "2i", 0.1322, 0.1238, 0.3704], ["C", "2i", 0.1551, 1.0033, 0.2915], ["C", "2i", 0.1695, 0.8098, 0.1326], ["C", "2i", 0.2158, 0.8091, 0.3053], ["C", "2i", 0.2194, 0.7143, 0.2263], ["C", "2i", 0.2366, 0.306, 0.6954], ["C", "2i", 0.2421, 0.3862, 0.7776], ["C", "2i", 0.2924, 0.0333, 0.6091], ["C", "2i", 0.3001, 0.1147, 0.6961], ["C", "2i", 0.3072, 0.5264, 0.4173], ["C", "2i", 0.3089, 0.2734, 0.8646], ["C", "2i", 0.3664, 0.007, 0.7854], ["C", "2i", 0.3709, 0.0836, 0.8697], ["H", "2i", 0.0637, 0.243, 0.1859], ["H", "2i", 0.0758, 0.0761, 0.044], ["H", "2i", 0.1745, 0.7335, 0.0718], ["H", "2i", 0.1785, 0.4858, 0.4089], ["H", "2i", 0.1771, 0.3931, 0.6293], ["H", "2i", 0.192, 0.5341, 0.7742], ["H", "2i", 0.2577, 0.5661, 0.2383], ["H", "2i", 0.281, 0.899, 0.4625], ["H", "2i", 0.3345, 0.4901, 0.4961], ["H", "2i", 0.3477, 0.8834, 0.6138], ["H", "2i", 0.4219, -0.0047, 0.9373], ["H", "2i", 0.4426, 0.4583, 0.3664], ["O", "2i", 0.0396, 0.2886, 0.3594], ["O", "2i", 0.2661, 0.7214, 0.3974], ["N", "2i", 0.2206, 0.1335, 0.5297], ["N", "2i", 0.224, 0.0389, 0.4544], ["Cl", "2i", 0.3144, 0.3706, 0.9695], ["Cl", "2i", 0.4429, 0.7687, 0.7963]], "relaxed_in": "r²SCAN+rVV10", "starting_structure": "a measured one from the Crystallography Open Database"}, "values": {"band_gap_eV": 3.47, "gap_type": "direct", "valence_top_at": "near k = (0.52, 0.03, 0.28)", "conduction_bottom_at": "near k = (0.52, 0.03, 0.28)", "least_direct_gap_eV": 3.47, "band_gap_with_spin_orbit_eV": 3.47}, "ground_state": {"method": "r²SCAN+rVV10", "program": "dft", "energy_above_hull_meV_per_atom": 336, "band_gap_eV": 2.71, "magnetic_order": "none"}, "notes_on_the_results": {"notes": ["The valence bands are as high at the zone-boundary point k = (0.5, 0, 0.5), to within 0.01 eV.", "The conduction bands are as low at the zone-boundary point k = (0.5, 0, 0), to within 0.01 eV.", "Spin–orbit coupling doesn't change the gap in r²SCAN on this structure, and so is taken not to change HSE06's.", "The remaining notes are on the crystal's structure and ground state.", "Its volume ends 7% smaller than in the measured structure from which it began. The calculation leaves out thermal and zero-point expansion."]}, "run_times": {"this_property": ["HSE06 single point with band energies (66 atoms, 18 k-points, bands at 8 k-points): 41 s on 32 vCPUs (Intel Xeon).", "r²SCAN single point, 2 runs (66 atoms): 5 s (18 k-points) and 14 s (60 k-points) on 16 vCPUs (AMD EPYC).", "r²SCAN single point with band energies, 2 runs (66 atoms, 18 k-points): 20 s (bands at 60 k-points) and 23 s (bands at 96 k-points) on 16 vCPUs (AMD EPYC).", "r²SCAN+SOC single point with band energies (66 atoms, 18 k-points, with a search for the band edges over many further k-points): 33 s on 16 vCPUs (AMD EPYC).", "Together these used 47 vCPU-minutes.", "Of these, the runs added for a study of the band edges with spin–orbit coupling (methods run: r²SCAN, r²SCAN+SOC) used 25 vCPU-minutes.", "A calculation may also rest on runs that weren't added for it."]}}